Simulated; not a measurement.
{"formula": "Ca2Rh4Sn3", "space_group": "Cmce", "property": "orbital make-up of the electronic states", "method": {"name": "r²SCAN, with Löwdin's projections of the states", "program": "our DFT code", "known_error": "In our tests on 61 crystals, our DFT code and VASP agreed within 0.05 eV on a centre and 1 point on a share nine times in ten, but another choice of orbitals often changes a share by 10 to 60% of itself, and typically moves a centre by 0.1 eV, or by 0.3 for an early metal's d and 0.7 for a metal's p."}, "notes": ["Our DFT code projects the states on free atoms' orbitals, made orthogonal by Löwdin's method, and our own script averages over energy, so counts and shares are approximate.", "A shell's centre is the mean energy of the middle 80% of its filled states, over all its element's atoms, and its marks are the means around their 10% and 90% points. Its count includes its share of the bonds, so a formally empty shell has one too.", "Energies are from the Fermi level, and states are counted down to −12 eV, or −17 for Sn 5s and Sn 5p. A shell may have gaps between its marks, so its centre is a mean and needn't be a level. Weight in a distant band can pull a mark far out, and the centre too.", "Densities of states are of both spins, and are converged to about 5%, except beside narrow peaks and in dips. Those at the Fermi level are averaged over about 0.1 eV, so beside a steep edge they take in its tail.", "The rest of the states lies in shells that aren't named, such as most elements' outer s, or in no orbital, as between the atoms. Most metals' empty p shells aren't projected on, so their neighbours' counts and shares take in part of that weight.", "The empty d shell of Ca is projected on for the shares, and not for the counts.", "The d shell of Ca is wide enough to take in part of the neighbours' states, so its weight at the Fermi level can be too high.", "These states are calculated without spin–orbit coupling, which would split Sn 5p."], "structure": {"cell": {"a": 6.041, "b": 15.889, "c": 7.373}, "sites": [["Ca", "8f", 0, 0.1007, 0.4191], ["Rh", "8e", 0.25, 0.4306, 0.25], ["Rh", "8f", 0, 0.1728, 0.0226], ["Sn", "4a", 0, 0, 0], ["Sn", "8e", 0.25, 0.2658, 0.25]], "relaxed_in": "r²SCAN", "starting_structure": "a calculated one from the Open Quantum Materials Database"}, "values": {"filled_shells": {"Rh 4d": {"electrons_per_atom": 8.6, "centre_eV": -2.18, "lower_mark_eV": -3.9, "upper_mark_eV": -1.0}, "Sn 5s": {"electrons_per_atom": 1.4, "centre_eV": -8.03, "lower_mark_eV": -9.6, "upper_mark_eV": -3.9}, "Sn 5p": {"electrons_per_atom": 2.8, "centre_eV": -3.31, "lower_mark_eV": -5.7, "upper_mark_eV": -0.8}}, "states_at_the_fermi_level_per_eV_per_atom": 0.39, "mean_states_per_eV_per_atom_in_ranges_from_the_fermi_level": {"−1.5 to 0 eV": 0.88, "−0.3 to 0 eV": 0.43, "0 to 0.3 eV": 0.39, "0 to 1.5 eV": 0.44}, "shares_at_the_fermi_level_percent": {"Rh 4d": 49, "Sn 5p": 26, "Ca 3d": 10, "Sn 5s": 5, "the rest": 10}, "states_at_the_fermi_level_per_eV_per_atom_of_its_element": {"Ca 3d": 0.18, "Rh 4d": 0.43, "Sn 5s": 0.054, "Sn 5p": 0.31}}, "ground_state": {"method": "r²SCAN", "program": "our DFT code", "energy_above_hull_meV_per_atom": 1, "magnetic_order": "none"}, "notes_on_the_results": {"notes": ["Within 1.5 eV of the Fermi level the density of states, per eV and atom and averaged over about 0.1 eV, is highest (1.99) at −1.45 eV. It stays above half of that from −2.48 to −1.02 eV, which reaches beyond those 1.5 eV. Within 1.5 eV of the Fermi level it is lowest (0.36) at +0.10 eV."]}, "run_times": {"this_property": ["Our DFT code, r²SCAN single point with density of states, 2 runs (18 atoms, 245 k-points, 1,296-point k-mesh for the density of states): 68 to 81 s each on 16 vCPUs.", "Of these, the runs added for the analysis of the shells (methods run: r²SCAN) used 22 vCPU-minutes.", "Of these, the runs added for the analysis of the Fermi level (methods run: r²SCAN) used 18 vCPU-minutes.", "A calculation may also rest on runs that weren't added for it."]}}